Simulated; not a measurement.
{"formula": "Cu3(AsO4)2", "space_group": "P2_1/c", "property": "dielectric response", "method": {"name": "r²SCAN finite displacements for the vibrations and the Born charges, by forces and Berry phases, and HSE06 perturbation theory for the electronic permittivity, at 0 K, in its magnetic order", "program": "dft", "known_error": "In our tests of this method on magnetic insulators in which HSE06 gave a value, most of them with a U, the electronic permittivity was typically 5% from the measured one (12 crystals, whose mean errors reached 10%), and the static one typically 7% (15, many measured at room temperature, whose mean errors reached 21%)."}, "notes": ["Perturbation theory here doesn't take r²SCAN with spin, so the electronic permittivity is HSE06's, on the same structure.", "The indices and the reflectance, at normal incidence, hold well below the gap and above the vibrations, and the polarisability is by Clausius and Mossotti's relation. A single permittivity is a mean over directions, and the single index and the reflectance follow from the mean electronic permittivity. The principal indices are listed lowest first, and the birefringence is their spread.", "Tensors have x along a and y in the plane of a and b, and a Born tensor is that of the atom at its site's listed position, with a row for each direction of the field. An element's sites are numbered in the structure's order.", "The listed frequencies are harmonic, at Γ and transverse, with each degenerate set given once. Stability away from Γ wasn't calculated.", "The remaining notes are on the crystal's structure and ground state.", "r²SCAN can choose the wrong magnetic order, or give one to a crystal that really has none."], "caution": "Some of these results are doubtful; see the notes after them.", "structure": {"cell": {"a": 5.416, "b": 11.589, "c": 5.092, "beta": 111.84}, "sites": [["Cu", "2a", 0, 0, 0], ["Cu", "4e", 0.3559, 0.1639, 0.7488], ["As", "4e", 0.2352, 0.6147, 0.1088], ["O", "4e", 0.0417, 0.1845, 0.4079], ["O", "4e", 0.2306, 0.0106, 0.7913], ["O", "4e", 0.2792, 0.5823, 0.805], ["O", "4e", 0.493, 0.1881, 0.1709]], "relaxed_in": "r²SCAN", "starting_structure": "a measured one from the Crystallography Open Database"}, "values": {"static_permittivity": 9.86, "electronic_permittivity": 3.72, "ionic_permittivity": 6.14, "refractive_index": 1.93, "principal_refractive_indices": [1.889, 1.921, 1.973], "birefringence": 0.083, "reflectance_below_the_gap": 0.1, "electronic_polarisability_Å3_per_formula_unit": 16.8, "static_permittivity_tensor": [[12.7, 0, -1.82], [0, 7.86, 0], [-1.82, 0, 8.96]], "electronic_permittivity_tensor": [[3.73, 0, 0.08], [0, 3.57, 0], [0.08, 0, 3.86]], "born_charges_e": [{"site": "Cu1", "mean": 1.89, "tensor": [[1.85, -0.1, -0.25], [-0.29, 1.27, -0.48], [-0.18, -0.42, 2.55]]}, {"site": "Cu2", "mean": 2.31, "tensor": [[2.38, 0.37, 0.29], [0.4, 2.4, 0.16], [0.06, 0.31, 2.13]]}, {"site": "As", "mean": 3.87, "tensor": [[3.87, 0.05, 0.21], [0.48, 3.71, 0.29], [0.46, -0.48, 4.03]]}, {"site": "O1", "mean": -1.7, "tensor": [[-2.2, -0.39, -0.45], [-0.31, -1.33, -0.1], [-0.66, -0.33, -1.57]]}, {"site": "O2", "mean": -1.75, "tensor": [[-1.5, 0.05, 0.3], [0.18, -2.28, -0.36], [0.33, -0.7, -1.47]]}, {"site": "O3", "mean": -1.74, "tensor": [[-1.65, -0.14, 0.2], [-0.17, -1.25, -0.48], [0.3, -0.35, -2.33]]}, {"site": "O4", "mean": -1.92, "tensor": [[-1.83, 0.73, -0.43], [0.73, -1.89, 0.34], [-0.4, 0.16, -2.05]]}], "infrared_active_frequencies_cm-1": [69, 79, 84, 104, 106, 132, 151, 159, 162, 193, 210, 230, 234, 240, 263, 269, 278, 283, 303, 308, 314, 328, 342, 441, 462, 463, 479, 493, 503, 581, 582, 742, 758, 775, 775, 784, 795, 816, 838], "permittivity_that_each_adds": [0.03, 0.03, 1.52, 0.12, 0.62, 0.03, 0.22, 0.02, 0.11, 0.09, 0.12, 0.2, 0.18, 0.35, 0.32, 0.02, 0.17, 0.15, 0.1, 0.04, 0.01, 0.02, 0.0, 0.14, 0.02, 0.25, 0.01, 0.15, 0.15, 0.02, 0.18, 0.22, 0.32, 0.02, 0.13, 0.0, 0.01, 0.01, 0.04], "other_optical_frequencies_cm-1": [71, 80, 98, 102, 115, 149, 159, 168, 170, 208, 211, 229, 252, 258, 271, 295, 329, 331, 337, 339, 420, 442, 475, 477, 484, 515, 560, 561, 734, 735, 763, 783, 784, 792, 824, 834], "highest_polar_longitudinal_frequency_cm-1": 882}, "measured": ["Measured: refractive index 1.9 (lammerite, at 589 nm)."], "ground_state": {"method": "r²SCAN", "program": "dft", "energy_above_hull_meV_per_atom": 0, "magnetic_order": "antiferromagnetic"}, "notes_on_the_results": {"notes": ["Of the 6.14 that the ions add to the mean permittivity, 1.52 comes from the vibration at 84 cm⁻¹ (kinetic energy 79% Cu and 11% As) and 0.62 from that at 106 cm⁻¹ (77% Cu and 20% O). The polar vibrations' mean frequency, weighted by what each adds and taken over inverse squares, is 136 cm⁻¹.", "The lowest optical vibration's kinetic energy is 82% Cu and 11% O, and the highest one's 85% O and 15% As.", "Where the gap without exact exchange is narrow or closed, as it is here, HSE06's electronic permittivity can be far off.", "The structure's symmetry forbids piezoelectricity.", "For comparison, the crystal was relaxed again and calculated wholly in PBEsol, with a U of 7 eV on Cu. Its volume there is 0.2% larger. Its gap on the k-mesh is then 1.99 eV. That gives a mean electronic permittivity of 4.78 and a static one of 11.1, with the lowest vibration at 69 cm⁻¹. That relaxation, and any run in PBEsol with phonons or Berry phases, count in this record's times, but not in its values.", "The remaining notes are on the crystal's structure and ground state.", "Without a U, the gap in r²SCAN of a compound with moments on an open d shell can be several times too narrow."]}, "run_times": {"this_property": ["r²SCAN finite-difference Γ-point phonons with their ground state (26 atoms, 80 k-points, spin-polarised): 30 min on 16 vCPUs (AMD EPYC).", "r²SCAN single point with Berry-phase polarisation, 40 runs (26 atoms, 224 k-points, spin-polarised): 43 s to 3.2 min each on 16 vCPUs (AMD EPYC), summing to 66 min.", "HSE06 single point (26 atoms, 24 k-points, spin-polarised): 68 s on 16 vCPUs (AMD EPYC).", "HSE06 DFPT permittivity and Born charges with their ground state (26 atoms, 24 k-points, further k-points of its own for the field's response, spin-polarised): 14 min on 32 vCPUs (AMD EPYC).", "PBEsol+U single point, 2 runs (26 atoms, 30 k-points, spin-polarised): 21 to 23 s each on 4 vCPUs (AMD EPYC).", "PBEsol+U single point (26 atoms, 140 k-points, spin-polarised): 30 s on 16 vCPUs (AMD EPYC).", "PBEsol+U search for the lowest filling of the orbitals (26 atoms, 10 k-points, spin-polarised, light settings): 30 s on 4 vCPUs (AMD EPYC).", "PBEsol+U relaxation (26 atoms, 30 k-points, spin-polarised, 7 steps): 22 s on 16 vCPUs (AMD EPYC).", "PBEsol+U single point with band energies, 3 runs (26 atoms, 140 k-points, spin-polarised): from 51 s (bands at 102 k-points) to 61 s (bands at 141 k-points) on 16 vCPUs (AMD EPYC), summing to 2.8 min.", "PBEsol+U DFPT Γ-point phonons, permittivity and Born charges with their ground state (26 atoms, 60 k-points, further k-points of its own for the field's response, spin-polarised): 6.4 min on 16 vCPUs (AMD EPYC).", "Together these used 36 vCPU-hours."]}}